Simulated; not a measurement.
{"formula": "Y2IrAuC", "space_group": "P4/mmm", "property": "optical response and colour of a metal", "method": {"name": "r²SCAN", "program": "dft", "known_error": "In our tests on 21 metals, its reflectance near 633 nm missed the measured one by 4 percentage points in the median, but by 19 to 28 in copper, TiN and AuAl₂, and in an earlier test by 38 in VN."}, "notes": ["The spectrum is that of independent particles, without local fields or spin–orbit coupling. The free electrons' damping isn't calculated, but taken as 0.1 eV. The transitions between bands are smeared by 0.1 eV, and their lifetimes, which would smooth peaks and dips, are left out.", "A reflectance is a flat surface's at normal incidence, and the colour is that of its mirror reflection in daylight. They and ε are means over polarisations. The film is free-standing and has that mean ε, and the sunlight is AM1.5G. The sphere is far smaller than the wavelength, and a value for a range is a mean over photon energy.", "r²SCAN puts the filled d bands of Au too high, so any transitions from them begin too low, in a true metal by some tenths of an eV.", "The lowest plasmon is taken as the first energy at which ε₁ rises through zero with an ε₂ under 2, or under 5 if that zero is sharp. The strongest peak of energy loss can lie far higher. Over 8 eV ε₁ often grazes zero, so the plasmon can be many eV wide, and another zero could have counted. Its energy hasn't been tested against measurement."], "structure": {"cell": {"a": 5.007, "c": 3.836}, "sites": [["Y", "2e", 0, 0.5, 0.5], ["Ir", "1a", 0, 0, 0], ["Au", "1c", 0.5, 0.5, 0], ["C", "1b", 0, 0, 0.5]], "relaxed_in": "r²SCAN", "starting_structure": "a calculated one from the Open Quantum Materials Database"}, "values": {"unscreened_plasma_energy_of_free_electrons_eV": 4.3, "least_unscreened_plasma_energy_over_polarisations_eV": 4.18, "polarisation_of_plasmon_and_onset": "none, as they are those of the mean ε", "lowest_plasmon_eV": 13.89, "interband_onset_eV": null, "reflectance_percent": {"450 nm": 43, "550 nm": 47, "633 nm": 50, "650 nm": 50}, "permittivity_at_633_nm": {"ε1": 0.39, "ε2": 16}, "interband_ε2": {"0.5 eV": 41, "0.75 eV": 29, "1 eV": 19, "1.25 eV": 15, "1.5 eV": 13, "2 eV": 16, "3 eV": 11, "5 eV": 6.8}, "colour_CIELAB": {"L*": 74, "a*": 3, "b*": 4, "C*": 5}, "sunlight_absorbed_by_an_opaque_piece_percent": 48, "daylight_through_a_10_nm_film_percent": 33, "width_of_hyperbolic_range_eV": 0.0, "absorption_of_a_small_sphere_in_water_um2_per_um3": {"400 to 700 nm": 18, "700 to 1350 nm": 7.6}, "mean_interband_ε2_from_800_to_2500_nm": 23}, "ground_state": {"method": "r²SCAN", "program": "dft", "energy_above_hull_meV_per_atom": 0, "magnetic_order": "none"}, "notes_on_the_results": {"notes": ["The free electrons' plasma energy is 4.30 eV (4.2 across c and 4.5 along c). The mean ε₁ first rises through zero at 1.43 eV, but with an ε₂ of 14 that is too damped to count as a plasmon. The lowest zero that is sharp, or has little loss, is the plasmon at 13.89 eV.", "Up to 8 eV, the mean ε₂ of the transitions between bands has a local peak of 7.7 at 5.6 eV. It is already over 1 at 0.3 eV, the lowest energy that is looked at, so no onset is given. A clear window, in which it stays under 1 just above the plasmon, is looked for only where the plasmon lies under 5 eV.", "At 633 nm, by axis, ε is 2.8 + 15i across c and −4.4 + 18i along c. Depending on the polarisation, it reflects 46% across c and 57% along c, a contrast of 11 points.", "Between 0.5 and 5 eV, a small sphere of it in water absorbs with its most prominent peak at 3.69 eV, where its cross-section for each volume is 53 μm² per μm³ and ε is −2.3 + 4.7i for the polarisation that absorbs most. The sphere's plasmon needs ε₁ near −3.5 and a small ε₂.", "From 1.11 eV to 3.91 eV, ε₁ is negative for one polarisation and positive for another, and that is the widest of several such stretches. But to count as hyperbolic it has to be larger in size than ε₂ in both, and no such range is 0.05 eV wide. Within that stretch it comes nearest at 1.46 eV, where ε is 6.6 + 11i across c and −11 + 19i along c."]}, "run_times": {"this_property": ["r²SCAN single point with independent-particle optics (5 atoms, 576 k-points, 288-point k-mesh for the optics, 77 bands, k·p interpolation between the k-points): 34 s on 4 vCPUs (AMD EPYC)."]}}